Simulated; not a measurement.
{"formula": "Ba5Ru2O10", "space_group": "P6_3/mmc", "property": "surface energy and band edges", "of": {"face": "(1 1 -2 0)", "termination": "3 O, with Ba5Ru2O4 at 1.36 Å beneath it as cut"}, "method": {"name": "r²SCAN on a slab", "program": "dft"}, "notes": ["The slab is bare and stoichiometric. A learned potential (PET-OMat) chose its cut and starting positions, from which r²SCAN relaxed it, with its middle held.", "The remaining notes are on the crystal's structure and ground state.", "A real form can lie above another if it is made at high pressure or temperature. DFT can also misrank two forms, as r²SCAN puts rutile above anatase, and hcp Co above bcc.", "r²SCAN can choose the wrong magnetic order, or give one to a crystal that really has none."], "caution": "Some of these results are doubtful; see the notes after them.", "values": {"surface_energy_J_per_m2": null, "ionisation_energy_eV": null, "electron_affinity_eV": null}, "structure": {"cell": {"a": 5.968, "c": 17.892}, "sites": [["Ba", "2c", "1/3", "2/3", 0.25], ["Ba", "4e", 0, 0, 0.1355], ["Ba", "4f", "1/3", "2/3", 0.0156], ["Ru", "4f", "1/3", "2/3", 0.6733], ["O", "2a", 0, 0, 0], ["O", "6h", 0.813, 0.626, 0.25], ["O", "12k", 0.4878, 0.9756, 0.6165]], "relaxed_in": "r²SCAN", "starting_structure": "a measured one from the Crystallography Open Database", "slab": {"atoms": 204, "thickness_A": 17.9, "surface_cell": {"a": 10.33, "b": 17.89, "gamma": 90.0}}}, "ground_state": {"method": "r²SCAN", "program": "dft", "energy_above_hull_meV_per_atom": 9, "magnetic_order": "antiferromagnetic"}, "notes_on_the_results": {"notes": ["More than 3.5 Å below the face, neighbouring atoms move 0.6 Å against each other as the slab relaxes, so it may no longer be a piece of this crystal. So its figures are unreliable, and none is given as a value.", "The cut breaks 26.0 Ba–O (2.58 to 3.02 Å) bonds per nm², besides 4.3 Ba–O (3.46 Å) contacts, for the two new faces together.", "The remaining notes are on the crystal's structure and ground state.", "The crystal lies 9 meV per atom above another structure of this formula, one built by analogy with a form of Ba₅Nb₂O₁₀, in space group C222_1.", "Without a U, the gap in r²SCAN of a compound with moments on an open d shell can be several times too narrow.", "The ground state leaves out spin–orbit coupling, which is strong on Ru, and can change or remove the moments, and with them the order and any gap."], "on_the_method": {"known_error": "None applies, since it gives no value."}}, "run_times": {"this_property": ["The learned potential PET-OMat, first guess at the structure, which DFT may not use (68 atoms): 8 s on 4 vCPUs (Intel Xeon).", "The learned potential PET-OMat, screening and relaxations of candidate slabs, 4 runs: from 2.7 min (at most 96 atoms, 1 face) to 8.8 min (at most 200 atoms, 3 faces) on 16 vCPUs (AMD EPYC), summing to 20 min.", "r²SCAN relaxation in a fixed cell, 4 runs (spin-polarised, cell with vacuum): from 5.8 min (68 atoms, 3 k-points, 7 steps) to 93 min (136 atoms, 6 k-points, 9 steps) on 16 vCPUs (AMD EPYC), summing to 2.2 h.", "r²SCAN relaxation in a fixed cell, 2 runs (spin-polarised, cell with vacuum): 89 min (204 atoms, 2 k-points, 11 steps) and 1.7 h (136 atoms, 8 k-points, 9 steps) on 32 vCPUs.", "r²SCAN single point, 3 runs (spin-polarised, cell with vacuum): from 7.1 min (136 atoms, 4 k-points) to 13 min (204 atoms, 4 k-points) on 32 vCPUs, summing to 33 min.", "r²SCAN single point, 8 runs (spin-polarised): from 1.8 min (68 atoms, 3 k-points, cell with vacuum) to 89 min (136 atoms, 8 k-points, cell with vacuum) on 16 vCPUs (AMD EPYC), summing to 1.8 h.", "r²SCAN single point with band energies, 2 runs (spin-polarised, cell with vacuum): 31 min (136 atoms, 10 k-points, bands at 18 k-points) and 54 min (204 atoms, 4 k-points, bands at 12 k-points) on 32 vCPUs (AMD EPYC).", "r²SCAN single point with band energies, 2 runs (spin-polarised): 80 s (68 atoms, 6 k-points, bands at 1 k-point) and 2.1 h (136 atoms, 8 k-points, bands at 18 k-points, cell with vacuum) on 16 vCPUs (AMD EPYC).", "HSE06 single point with band energies (68 atoms, 6 k-points, bands at 3 k-points, spin-polarised): 23 min on 32 vCPUs (AMD EPYC).", "HSE06 single point, 2 runs (68 atoms, spin-polarised, cell with vacuum): 26 min (3 k-points) and 45 min (6 k-points) on 32 vCPUs (AMD EPYC).", "Together these used 318 vCPU-hours.", "These runs were for 3 cuts of its faces together."]}}